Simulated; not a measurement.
{"formula": "C14H12O8S", "space_group": "P-1", "property": "relaxed structure and formation energy", "method": {"name": "r²SCAN+rVV10", "program": "dft", "known_error": "On molecular and organic crystals with hydrogen in our tests, none with a Hubbard U, it put 14 formation energies 0.1 eV per atom below their measured enthalpies, and made volumes 5% too small, on average. Its competing phases and elements may have used any of our builds. Put on one zero, their energies agreed within 0.13 meV per atom in nine of ten, but about one magnetic run in fifty ended in another state."}, "notes": ["The hull is built from a list of measured and predicted phases of these elements, in the same method. Most of those were relaxed by a learned potential and then loosely by DFT, which in a few left the potential's cell as it was.", "The formation energy leaves out zero-point energy, which matters with so much hydrogen.", "The cohesive energy is relative to free atoms, and not to free molecules.", "An organic compound can lie far above the hull and still keep, since its bonds change only over high barriers.", "The groups are judged by their atoms' distances, and leave out bonds to metals.", "A label such as C1 counts that element's sites, in the structure's order.", "The formation energy is relative to graphite, H₂ molecules, O₂ molecules and orthorhombic S₈.", "Our list of phases has no other structure of this formula, so none was compared.", "In a crystal of molecules, the gap in r²SCAN+rVV10 was typically 35 to 45% narrower than by G₀W₀ in our tests."], "values": {"formation_energy_eV_per_atom": -0.385, "energy_above_hull_meV_per_atom": 282, "cohesive_energy_eV_per_atom": 5.01, "band_gap_eV": 3.49, "gap_is_direct": true, "least_direct_gap_eV": 3.49, "density_g_per_cm3": 1.78, "volume_Å3_per_atom": 9.08, "magnetic_order": "none", "covalent_groups_of_non_metals_per_formula_unit": {"C14H12O8S": 1}, "dimensions_of_bonding": 0, "is_polar": false, "nearest_neighbours_Å": {"C–H": 1.08, "C–O": 1.21, "C–C": 1.39, "O–S": 1.45}, "neighbours": {"C1, C6, C7, C9 and C10": "1 H at 1.08 Å and 2 C at 1.39 to 1.40 Å (C–C–C 120°)", "C2": "3 C (2 at 1.40 and 1 at 1.48 Å)", "C3": "2 O at 1.21 and 1.35 Å and 1 C at 1.48 Å", "C4, C5, C8, C11, C12 and C14": "1 H at 1.09 Å, 1 O at 1.43 to 1.46 Å and 2 C at 1.52 to 1.54 Å", "C13": "1 H at 1.09 Å and 3 O at 1.40 Å", "H1, H2, H3, H4, H5, H6, H7, H8, H9, H10, H11 and H12": "1 C at 1.08 to 1.09 Å", "O1 and O6": "1 C at 1.45 to 1.46 Å and 1 S at 1.63 to 1.64 Å (C–O–S 121°)", "O2": "1 C at 1.21 Å", "O3, O5, O7 and O8": "2 C at 1.35 to 1.44 Å (111 to 116° apart)", "O4": "1 S at 1.45 Å", "S": "3 O (1 at 1.45, 1 at 1.63 and 1 at 1.64 Å)"}, "lowest_mixture_of_other_formulas": [{"formula": "H2O", "space_group": "R-3", "share_of_atoms": 0.514, "formation_energy_eV_per_atom": -1.067, "structure_is_from": "the Materials Project"}, {"formula": "C", "share_of_atoms": 0.371}, {"formula": "CO2", "space_group": "Pa-3", "share_of_atoms": 0.086, "formation_energy_eV_per_atom": -1.384, "structure_is_from": "the Materials Project"}, {"formula": "S", "share_of_atoms": 0.029}], "energy_above_that_mixture_meV_per_atom": 282}, "structure": {"cell": {"a": 6.055, "b": 7.097, "c": 15.938, "alpha": 93.94, "beta": 96.92, "gamma": 109.7}, "sites": [["C", "2i", 0.003, 0.1683, 0.1548], ["C", "2i", 0.0097, 0.2577, 0.9881], ["C", "2i", 0.02, 0.3057, 0.8996], ["C", "2i", 0.1315, 0.8165, 0.296], ["C", "2i", 0.1539, 0.7382, 0.3829], ["C", "2i", 0.2062, 0.8204, 0.9817], ["C", "2i", 0.2092, 0.865, 0.8984], ["C", "2i", 0.2098, 0.694, 0.2311], ["C", "2i", 0.2191, 0.2489, 0.1254], ["C", "2i", 0.2229, 0.294, 0.0422], ["C", "2i", 0.4156, 0.7729, 0.412], ["C", "2i", 0.469, 0.726, 0.2612], ["C", "2i", 0.4783, 0.9564, 0.669], ["C", "2i", 0.4976, 0.6504, 0.3483], ["H", "2i", 0, 0.1317, 0.2196], ["H", "2i", 0.0469, 0.1847, 0.7248], ["H", "2i", 0.0832, 0.8123, 0.4297], ["H", "2i", 0.0999, 0.5354, 0.2259], ["H", "2i", 0.3701, 0.8442, 0.0235], ["H", "2i", 0.3758, 0.9258, 0.8743], ["H", "2i", 0.3191, 0.3349, 0.6306], ["H", "2i", 0.3841, 0.2753, 0.1673], ["H", "2i", 0.3899, 0.3557, 0.0185], ["H", "2i", 0.3736, 0.7969, 0.6647], ["H", "2i", 0.4485, 0.7374, 0.4765], ["H", "2i", 0.4566, 0.3432, 0.786], ["O", "2i", 0.0108, 0.5243, 0.3712], ["O", "2i", 0.1998, 0.3946, 0.8717], ["O", "2i", 0.1976, 0.7603, 0.1484], ["O", "2i", 0.2163, 0.375, 0.4791], ["O", "2i", 0.2846, 0.0232, 0.3054], ["O", "2i", 0.3591, 0.4368, 0.3395], ["O", "2i", 0.3953, 0.0612, 0.7281], ["O", "2i", 0.4483, 0.0182, 0.5879], ["S", "2i", 0.1301, 0.3526, 0.3887]], "relaxed_in": "r²SCAN+rVV10", "before_relaxation": {"source": "a measured one from the Crystallography Open Database", "space_group": "P-1", "cell": {"a": 6.208, "b": 7.269, "c": 16.148, "alpha": 93.36, "beta": 96.81, "gamma": 109.76}, "sites": [["C", "2i", 0.0036, 0.1713, 0.1501], ["C", "2i", 0.0071, 0.2581, 0.985], ["C", "2i", 0.0165, 0.3045, 0.8968], ["C", "2i", 0.1358, 0.814, 0.2961], ["C", "2i", 0.1595, 0.7372, 0.3822], ["C", "2i", 0.2013, 0.8172, 0.9841], ["C", "2i", 0.2018, 0.8594, 0.9014], ["C", "2i", 0.2103, 0.6939, 0.2326], ["C", "2i", 0.2112, 0.2482, 0.1203], ["C", "2i", 0.2146, 0.2921, 0.0377], ["C", "2i", 0.4147, 0.7696, 0.4105], ["C", "2i", 0.4633, 0.7243, 0.2615], ["C", "2i", 0.4832, 0.9649, 0.6711], ["C", "2i", 0.4919, 0.6501, 0.3477], ["H", "2i", 0.0019, 0.14, 0.2051], ["H", "2i", 0.0249, 0.1963, 0.7215], ["H", "2i", 0.103, 0.8081, 0.4231], ["H", "2i", 0.1162, 0.5544, 0.2302], ["H", "2i", 0.3403, 0.8393, 0.0188], ["H", "2i", 0.3413, 0.9085, 0.8806], ["H", "2i", 0.345, 0.332, 0.635], ["H", "2i", 0.3495, 0.2708, 0.1555], ["H", "2i", 0.3548, 0.3441, 0.0176], ["H", "2i", 0.3893, 0.8252, 0.6681], ["H", "2i", 0.4367, 0.7293, 0.4668], ["H", "2i", 0.4787, 0.3449, 0.7795], ["O", "2i", 0.0187, 0.5279, 0.3721], ["O", "2i", 0.1897, 0.3885, 0.8686], ["O", "2i", 0.1973, 0.7587, 0.1498], ["O", "2i", 0.2159, 0.377, 0.477], ["O", "2i", 0.2855, 0.0162, 0.3042], ["O", "2i", 0.3536, 0.4415, 0.3403], ["O", "2i", 0.4032, 0.0675, 0.729], ["O", "2i", 0.4522, 0.0257, 0.5906], ["S", "2i", 0.1327, 0.3596, 0.3885]]}}, "measured": ["Measured at an unlisted temperature: a = 6.208 Å, b = 7.269 Å, c = 16.148 Å, α = 93.36°, β = 96.81° and γ = 109.76° (Vibhute et al., Chemical communications (Cambridge, England), 2018; COD 7121476). The relaxed volume is 6.1% smaller. In the measured cell, the relaxed fractional coordinates put every atom but H within 0.09 Å of its measured place, and every H within 0.27 Å. A measured place of H is often rough, above all where it was found with X-rays, which hardly see H and put it too near the atom that it is bonded to."], "notes_on_the_results": {"notes": ["DFT reaches this structure both by itself and after a learned potential has taken the relaxation's first steps. No distortion of lower symmetry was looked for, except any that an order of spins or orbitals brings, so the crystal may be unstable against one.", "Its volume ends 6% smaller than in the measured structure from which it began. The calculation leaves out thermal and zero-point expansion.", "The strongest bonds, judged by their lengths, form separate C₁₄H₁₂O₈S groups, and the shortest contact between those is H–H at 2.20 Å. Between atoms other than H it is O–O at 2.82 Å.", "No moments survive from a start with parallel spins.", "The band gap is direct, at the zone-boundary point k = (0.5, 0, 0). Here k is in the reciprocal axes of the conventional cell."]}, "run_times": {"relaxation_and_ground_state": ["The learned potential PET-MAD, first guess at the structure, which DFT may not use (70 atoms): 66 s on 4 vCPUs (AMD EPYC).", "r²SCAN+rVV10 single point, 2 runs (70 atoms, spin-polarised): 9 s (18 k-points) and 10 s (16 k-points) on 16 vCPUs (AMD EPYC).", "r²SCAN+rVV10 relaxation, 3 runs (70 atoms): from 29 s (12 k-points, 12 steps) to 56 s (18 k-points, 12 steps) on 16 vCPUs (Intel Xeon), summing to 1.9 min.", "r²SCAN+rVV10 single point with band energies, 3 runs (70 atoms, 16 k-points): from 8 s (bands at 15 k-points) to 27 s (bands at 68 k-points) on 16 vCPUs, summing to 45 s.", "Together these used 52 vCPU-minutes."]}}